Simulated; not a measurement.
{"formula": "Sn3S2Br2", "space_group": "C2/m", "property": "effective masses", "method": {"name": "r²SCAN+rVV10 without spin–orbit coupling or phonons, as the bare bands' conductivity masses, averaged over each edge's carriers at 300 K", "program": "The DFT code and BoltzTraP2 26.3.1", "known_error": "In our tests against HSE06 with spin–orbit coupling, r²SCAN's mean masses were 8% off for the electrons of 12 semiconductors and 13% off for the holes of nine, which were mostly too light."}, "notes": ["A carrier's mass is the harmonic mean over directions.", "The distance to the next band is the least at one k-point, among the states within 0.1 eV of the edge.", "Spin–orbit coupling on its heavy atoms can change the masses markedly.", "Coordinates of k are in the reciprocal axes of the conventional cell."], "caution": "The crystal's structure or ground state is in some doubt; see the notes after the results.", "structure": {"cell": {"a": 16.134, "b": 4.07, "c": 6.263, "beta": 105.59}, "sites": [["Sn", "2a", 0, 0, 0], ["Sn", "4i", 0.2487, 0, 0.7671], ["S", "4i", 0.1629, 0, 0.3398], ["Br", "4i", 0.4217, 0, 0.227]], "relaxed_in": "r²SCAN+rVV10", "starting_structure": "a calculated one from the Alexandria database"}, "values": {"electron_mass_mₑ": 0.26, "electron_masses_by_direction_mₑ": {"at 5° from c": 0.2, "along b": 0.23, "at 5° from the normal to the bc plane": 0.47}, "electron_mass_within_layers_mₑ": 0.27, "electron_density_of_states_mass_mₑ": 0.27, "effective_density_of_conduction_states_at_300_K_per_cm3": 3.5e+18, "conduction_bottom_at": "zone-boundary point k = (1, 0, −0.5)", "distance_to_the_next_conduction_band_eV": 1.14, "hole_mass_mₑ": 0.41, "hole_masses_by_direction_mₑ": {"at 30° from the normal to the ab plane": 0.19, "along b": 0.82, "at 12° from [10−1]": 1.1}, "hole_mass_within_layers_mₑ": 0.32, "hole_density_of_states_mass_mₑ": 0.82, "effective_density_of_valence_states_at_300_K_per_cm3": 1.9e+19, "valence_top_at": "near k = (0.63, 0, 0.12)", "distance_to_the_next_valence_band_eV": 0.59}, "ground_state": {"method": "r²SCAN+rVV10", "program": "dft", "energy_above_hull_meV_per_atom": 40, "magnetic_order": "none"}, "notes_on_the_results": {"notes": ["The remaining notes are on the crystal's structure and ground state.", "At its size, the gap in r²SCAN+rVV10 is typically 20 to 40% too narrow, by our tests, and can be under half the real one."]}, "run_times": {"this_property": ["r²SCAN+rVV10 single point with band energies (7 atoms, 48 k-points, bands at 80 k-points): 15 s on 4 vCPUs (Intel Xeon).", "r²SCAN+rVV10 single point with band energies, 4 runs (7 atoms, 48 k-points): from 4 s (bands at 320 k-points) to 15 s (bands at 275 k-points) on 16 vCPUs, summing to 39 s.", "BoltzTraP2, band interpolation and Boltzmann transport (7 atoms, 2 bands, 567 irreducible k-points): 7 s on 4 vCPUs (AMD EPYC).", "Together these used 12 vCPU-minutes."]}}